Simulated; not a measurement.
{"property": "XPS core-level shifts at a defect", "host": "monoclinic ZrO₂", "formula": "ZrO2", "space_group": "P2_1/c", "defect": "an interstitial Zr", "symbol": "Zr_i(0)", "charge": 0, "series": ["Core-level shifts of the host's atoms around native defects in monoclinic ZrO₂"], "method": "Every value is calculated by DFT, and not measured, in the plane-wave PAW program VASP 6.6.1. The cell has 144 sites, on a lattice from r²SCAN in our DFT code, with one mean-value k-point, a cutoff of 410 eV and the PAW files O and Zr_sv. The start is the lowest state of this charge in an earlier search of many sites, shapes and spins, in r²SCAN and HSE06. Its relaxation is in the meta-GGA r²SCAN, as a closed shell. That state's bonds, charges and core levels are used to choose at most three atoms, within 5.5 Å of the defect. On that structure, r²SCAN, the screened hybrid HSE06 and the GGA PBEsol give each one's binding energy as the difference of two total energies (ΔSCF), without and with a whole core hole. Its electron leaves the cell, the valence electrons relax, and the atoms and the other core electrons are held. The hole has no spin, and there is no spin–orbit coupling. Such an energy holds a constant of the PAW file, so only its shift is given, from a reference in the same supercell. Our own code aligns each cell with the perfect one by its far atoms' core levels, and takes out the potential of a charged defect's images, as Kumagai and Oba's point charges (Phys. Rev. B 89, 195205) in the crystal's calculated static permittivity. Bader charges are from critic2, with the smooth valence density summed in the whole density's basins, so they can differ from all-electron ones. The warm-ups start from neutral atoms' density, which in a charged cell draws a harmless warning from VASP's mixer (BRMIX).", "definitions": "A positive shift is to a higher binding energy. It's that between two peaks of one sample, with one Fermi level, in the limit of few defects. A defect that moves the Fermi level also moves all the peaks together, which isn't counted. A charged defect's own potential is counted, with no screening by free carriers or by a nearby defect of the other sign. The initial-state part is from the Kohn–Sham core level in the ground state, and the screening part is the rest, which is negative where the electrons screen the hole better than at the reference. The final state is the one that an SCF with a closed shell reached, and there are no satellites, widths or intensities. Few atoms lie beside a dilute defect, so a shift doesn't show that its peak could be seen. A small v is a vacancy.", "lab_check": "This method missed its lab check, whose mark was a mean miss of 25%. On 36 shifts of a host's atom with one or two known bonds changed, r²SCAN's mean miss was 0.63 eV, or 56% of the measured shifts' mean size (59% in HSE06 and 52% in PBEsol). Of the 34 that were measured at 0.3 eV or more, it gave 33 the right sign and 1 almost no shift, but it gave the smaller shift of Si–H in silicon the wrong sign. All are lines of O, C, Si, Ge or As, so no metal's line was checked, and none was measured at a lone defect in a bulk crystal. They are of the same bond at a surface, at an interface or in a film, where its strain, screening and charge differ. Our shift was too large in 13 of the 14 where our defect was charged (mostly O–H), and too small in 15 of the 22 where it was neutral. On 6 shifts between two forms of a guest, mostly in heavily doped or implanted samples, r²SCAN's mean miss was 2.55 eV (89%), with every sign right. Most of that miss is from two shifts in SiO₂ between forms of opposite charge, which it made about 2.5 times too large.", "known_error": "In our tests in r²SCAN, a cell about twice as large moved 35 shifts at 16 charged defects by a mean 0.02 eV (1.5% of their mean size) and at most 0.08, and 12 shifts at 6 neutral ones by a mean 0.04 eV (6%) and at most 0.15, at a deep defect in silicon. A cutoff of 600 eV with harder PAW files for the light elements moved 20 shifts by a mean 0.01 eV (0.7%). Like atoms' core levels in the perfect cells differ by up to 0.04 eV, and mostly by under 0.01, so a shift of under 0.1 eV means little. Searching 47 defects again, with three times the random moves, found a state that was over 0.1 eV lower at 5 of their 154 stable charges (3%), all in oxides.", "lines": [{"line": "Zr 3d", "atom": "Zr1", "which": "part of the defect itself, on no site of Zr's own or sharing one", "neighbours_in_r²SCAN": "7 O at 2.14 to 2.44 Å and 3 Zr at 2.61 to 2.86 Å", "Bader_charge_in_r²SCAN_e": 1.55, "against": "the line of Zr in the perfect crystal", "shift_eV": {"r²SCAN": -3.87, "HSE06": -4.34, "PBEsol": -3.34}, "agreement_between_methods": "The three methods agree on the sign. They span 1.00 eV, or 26% of their mean size.", "parts_in_r²SCAN_eV": {"initial_state": -2.68, "screening": -1.19}, "alignment_and_images_included_in_r²SCAN_eV": 0.17, "reference_sites_in_r²SCAN": [{"neighbours": "7 O at 2.05 to 2.27 Å", "Bader_charge_e": 2.66}]}, {"line": "O 1s", "atom": "O4", "which": "the O whose bonds the defect changes most, or one of several such, which is on or near a site of its own, 2.2 Å from the nearest part of the defect", "neighbours_in_r²SCAN": "4 Zr at 2.14 to 2.22 Å", "Bader_charge_in_r²SCAN_e": -1.36, "against": "the line of O on the same kind of site in the perfect crystal", "shift_eV": {"r²SCAN": 0.12, "HSE06": 0.11, "PBEsol": 0.2}, "shift_from_the_mean_line_of_all_its_sites_eV": {"r²SCAN": -0.1, "HSE06": -0.14, "PBEsol": -0.02}, "agreement_between_methods": "The three methods agree on the sign. They span 0.09 eV, or 63% of their mean size.", "parts_in_r²SCAN_eV": {"initial_state": 0.34, "screening": -0.22}, "alignment_and_images_included_in_r²SCAN_eV": 0.17, "reference_sites_in_r²SCAN": [{"share": 0.5, "neighbours": "4 Zr at 2.15 to 2.27 Å", "Bader_charge_e": -1.36, "shift_from_the_mean_eV": 0.22}, {"is_this_atom's": true, "share": 0.5, "neighbours": "3 Zr at 2.05 to 2.16 Å", "Bader_charge_e": -1.3, "shift_from_the_mean_eV": -0.22}]}, {"line": "Zr 3d", "atom": "Zr17", "which": "of the Zr at and around the defect, the one with the largest positive initial-state shift, which is on or near a site of its own, 4.5 Å from the nearest part of the defect", "neighbours_in_r²SCAN": "7 O at 2.05 to 2.29 Å", "Bader_charge_in_r²SCAN_e": 2.65, "against": "the line of Zr in the perfect crystal", "no_value": {"r²SCAN": "With the core hole, the far atoms feel about half of the usual charge or less, by a rough test of ours. So unless a filled defect level is only polarised, the valence band may have given the defect much of an electron, leaving a hole spread over the cell, whose energy this cell can't give."}}], "structure_in_r²SCAN": {"shape": "One Zr lies between the sites, with 7 O at 2.14 to 2.44 Å and 3 Zr at 2.61 to 2.86 Å.", "largest_force_eV_per_Å": 0.03, "triplet_above_the_closed_shell_at_this_structure_and_k_point_eV": 0.69, "nearest_and_most_shifted_atoms": {"columns": "atom, x, y and z (Å from the defect's middle), Bader charge (e), and initial-state shift (eV; O 1s and Zr 3d) from its own site in the perfect crystal, or for one of the defect's own atoms from its reference", "rows": ["Zr1 0.000 0.000 0.000 +1.55 -2.68", "O2 0.833 1.313 -1.465 -1.34 +0.33", "O3 -1.657 -1.197 0.695 -1.37 +0.18", "O4 1.328 -1.712 -0.501 -1.36 +0.34", "O5 0.310 1.883 1.242 -1.33 -0.07", "O6 -1.019 -1.026 -1.838 -1.39 +0.34", "O7 0.657 -0.669 2.177 -1.35 +0.31", "O8 -1.955 1.390 0.426 -1.38 +0.25", "Zr9 -1.148 0.438 2.297 +2.29 -1.16", "Zr10 2.539 0.008 -1.123 +2.32 -0.87", "Zr11 -0.517 2.738 -0.632 +2.53 -0.33", "Zr12 -0.522 -2.783 -0.609 +2.50 -0.48", "Zr13 -2.795 -0.038 -1.014 +2.53 -0.36", "O14 -1.623 1.577 -2.266 -1.37 -0.07", "Zr15 1.964 -2.176 1.520 +2.61 +0.00", "Zr16 -0.061 0.456 -3.294 +2.64 +0.00", "Zr17 1.535 0.008 4.186 +2.65 +0.17"]}, "primitive_cell_Å": ["5.1534 0.0000 -0.0098", "0.0000 5.2249 0.0000", "-0.8617 0.0000 5.2606"], "supercell_matrix": [[-1, -2, -1], [1, -2, 1], [-2, 1, 1]], "nearest_image_Å": 12.5}, "run_times": ["r²SCAN relaxation in VASP, with core levels and a triplet's single point (145 atoms): 1,065 s on 16 vCPUs (AMD EPYC).", "r²SCAN relaxation of the perfect cell in VASP, with core levels and Bader charges (144 atoms): 405 s on 16 vCPUs (AMD EPYC).", "r²SCAN single point in VASP, and its Bader charges in critic2, 2 runs (144 to 145 atoms): 267 to 312 s each on 16 vCPUs (AMD EPYC).", "r²SCAN single points without a core hole and with each, in VASP, from a semilocal warm-up, 3 runs (144 to 145 atoms): 577 to 2,342 s each on 16 vCPUs (AMD EPYC).", "HSE06 single point without a core hole, in VASP, from a semilocal warm-up, 2 runs (144 to 145 atoms): 1,314 to 1,351 s each on 16 vCPUs (AMD EPYC).", "HSE06 single point with a core hole, in VASP, from a semilocal warm-up, 5 runs (144 to 145 atoms): 1,145 to 1,274 s each on 16 vCPUs (AMD EPYC, Intel Xeon).", "PBEsol single points without a core hole and with each, in VASP, from a semilocal warm-up, 3 runs (144 to 145 atoms): 239 to 733 s each on 16 vCPUs (AMD EPYC, Intel Xeon).", "PBEsol single point without a core hole, in VASP, from a semilocal warm-up (144 atoms): 140 s on 16 vCPUs (AMD EPYC)."]}